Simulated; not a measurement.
{"formula": "Sr4Au3Sn", "space_group": "Pmm2", "property": "optical response and colour of a metal", "method": {"name": "r²SCAN", "program": "dft", "known_error": "In our tests on 21 metals, its reflectance near 633 nm missed the measured one by 4 percentage points in the median, but by 19 to 28 in copper, TiN and AuAl₂, and in an earlier test by 38 in VN."}, "notes": ["The spectrum is that of independent particles, without local fields or spin–orbit coupling. The free electrons' damping isn't calculated, but taken as 0.1 eV. The transitions between bands are smeared by 0.1 eV, and their lifetimes, which would smooth peaks and dips, are left out.", "A reflectance is a flat surface's at normal incidence, and the colour is that of its mirror reflection in daylight. They and ε are means over polarisations. The film is free-standing and has that mean ε, and the sunlight is AM1.5G. The sphere is far smaller than the wavelength, and a value for a range is a mean over photon energy.", "r²SCAN puts the filled d bands of Au too high, so any transitions from them begin too low, in a true metal by some tenths of an eV.", "The lowest plasmon is taken as the first energy at which ε₁ rises through zero with an ε₂ under 2, or under 5 if that zero is sharp. The strongest peak of energy loss can lie far higher. Over 8 eV ε₁ often grazes zero, so the plasmon can be many eV wide, and another zero could have counted. Its energy hasn't been tested against measurement."], "structure": {"cell": {"a": 4.331, "b": 4.812, "c": 11.834}, "sites": [["Sr", "1a", 0, 0, 0], ["Sr", "1b", 0, 0.5, 0.2873], ["Sr", "1c", 0.5, 0, 0.5014], ["Sr", "1d", 0.5, 0.5, 0.7747], ["Au", "1a", 0, 0, 0.7126], ["Au", "1b", 0, 0.5, 0.567], ["Au", "1c", 0.5, 0, 0.2208], ["Sn", "1d", 0.5, 0.5, 0.0669]], "relaxed_in": "r²SCAN", "starting_structure": "a calculated one from the Alexandria database"}, "values": {"unscreened_plasma_energy_of_free_electrons_eV": 3.17, "least_unscreened_plasma_energy_over_polarisations_eV": 2.22, "polarisation_of_plasmon_and_onset": "along a", "lowest_plasmon_eV": 10.21, "interband_onset_eV": null, "reflectance_percent": {"450 nm": 38, "550 nm": 44, "633 nm": 49, "650 nm": 50}, "permittivity_at_633_nm": {"ε1": -2.4, "ε2": 9.9}, "interband_ε2": {"0.5 eV": 32, "0.75 eV": 32, "1 eV": 26, "1.25 eV": 18, "1.5 eV": 14, "2 eV": 9.5, "3 eV": 6.5, "5 eV": 4.6}, "plasmonic_quality_−ε1/ε2_at_633_nm": 0.25, "colour_CIELAB": {"L*": 72, "a*": 3, "b*": 7, "C*": 7}, "sunlight_absorbed_by_an_opaque_piece_percent": 47, "daylight_through_a_10_nm_film_percent": 46, "width_of_hyperbolic_range_eV": 0.0, "absorption_of_a_small_sphere_in_water_um2_per_um3": {"400 to 700 nm": 31, "700 to 1350 nm": 9.0}, "mean_interband_ε2_from_800_to_2500_nm": 24}, "ground_state": {"method": "r²SCAN", "program": "dft", "energy_above_hull_meV_per_atom": 52, "magnetic_order": "none"}, "notes_on_the_results": {"notes": ["The free electrons' plasma energy is 3.17 eV (3.9 along a, 3.1 along b and 2.2 along c). The plasmon is given for light polarised along a, where the crystal conducts best. That polarisation's ε₁ first rises through zero at 2.49 eV, but with an ε₂ of 5.0 that is too damped to count as a plasmon. The lowest zero that is sharp, or has little loss, is the plasmon at 10.21 eV. By axis, the lowest plasmons are: none under 8 eV (a zero at 2.49 eV is too damped) along a, none under 8 eV (a zero at 2.56 eV is too damped) along b and 4.03 eV (a zero at 0.33 eV is too damped) along c.", "Up to 8 eV, the mean ε₂ of the transitions between bands has a local peak of 5.9 at 4.6 eV. For light polarised along a, the ε₂ of the transitions between bands is already over 1 at 0.3 eV, the lowest energy that is looked at, so no onset is given. A clear window, in which it stays under 1 just above the plasmon, is looked for only where the plasmon lies under 5 eV.", "At 633 nm, depending on the polarisation, it reflects 48% along a, 45% along b and 53% along c, a contrast of 8 points.", "Between 0.5 and 5 eV, a small sphere of it in water absorbs with its most prominent peak at 3.88 eV, where its cross-section for each volume is 64 μm² per μm³ and ε is −1.4 + 3.8i for the polarisation that absorbs most. By 5 eV that cross-section has risen further, to 79. The sphere's plasmon needs ε₁ near −3.5 and a small ε₂.", "From 3.01 eV to 5.85 eV, ε₁ is negative for one polarisation and positive for another, and that is the widest of several such stretches. But to count as hyperbolic it has to be larger in size than ε₂ in both, and no such range is 0.05 eV wide. Within that stretch it comes nearest at 4.00 eV, where ε is 1.8 + 2.6i along a, −1.8 + 5.4i along b and −0.20 + 3.2i along c."]}, "run_times": {"this_property": ["r²SCAN single point with independent-particle optics (8 atoms, 240 k-points, 120-point k-mesh for the optics, 144 bands, k·p interpolation between the k-points): 2.1 min on 4 vCPUs (AMD EPYC)."]}}